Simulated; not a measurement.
{"formula": "CsBaNpBr6", "space_group": "P-31c", "property": "relaxed structure and formation energy", "method": {"name": "r²SCAN+U (U = 1 eV on Np)", "program": "dft", "known_error": "On 18 oxides and halides of Np and Pu in our tests, each left out of the fit of its elements' energies, it missed measured formation enthalpies by 0.04 eV per atom on average, but, partly against estimated enthalpies, it put some halides 0.05 to 0.27 too low."}, "notes": ["A learned potential took the relaxation's first steps, and DFT finished it. No distortion of lower symmetry was looked for, except any that an order of spins or orbitals brings, so the crystal may be unstable against one.", "The values with spin–orbit coupling rest on a further run, with no atom moved and the spins started along c. All the others leave it out.", "The hull is built from a list of measured and predicted phases of these elements, in the same method. Most of those were relaxed by a learned potential and then loosely by DFT, which in a few left the potential's cell as it was.", "The energies of the metals with a U, and of O₂, F₂ and Cl₂, each have a shift that is fitted to measured formation enthalpies.", "In our tests on halides, partly against estimated enthalpies, the method favoured trivalent Np too much, by up to 0.25 eV per atom, which bears on the energy above the hull.", "The formation energy is relative to bcc Cs, bcc Ba, Np's fitted energy and solid Br₂.", "Our list of phases has no other structure of this formula, so none was compared.", "The moments on neptunium are the spins alone, without the orbital moment, which opposes the spin and is usually as large or larger. The real moments on neptunium, and their order, may be quite different, or they may vanish.", "Neptunium has no stable isotope, so this crystal is radioactive.", "The formation energy isn't corrected for spin–orbit coupling.", "In our tests on NpO₂ and PuO₂, the gap in r²SCAN+U was 0.9 to 1.4 eV too narrow (against the measured gaps in McCleskey et al., J. Appl. Phys. 113, 013515, 2013).", "With spin–orbit coupling a gap in r²SCAN+U is usually too narrow, so it needn't be nearer the real one than the gap without.", "r²SCAN+U can choose the wrong magnetic order, or give one to a crystal that really has none."], "caution": "Some of these results are doubtful; see the notes after them.", "structure": {"cell": {"a": 8.182, "c": 14.662}, "sites": [["Cs", "2b", 0, 0, 0], ["Ba", "2c", "1/3", "2/3", 0.25], ["Np", "2d", "2/3", "1/3", 0.25], ["Br", "12i", 0.0278, 0.3851, 0.6374]], "relaxed_in": "r²SCAN+U (U = 1 eV on Np)", "before_relaxation": {"source": "a calculated one from the Alexandria database", "space_group": "P-31c", "cell": {"a": 8.177, "c": 15.069}, "sites": [["Cs", "2b", 0, 0, 0], ["Ba", "2c", "1/3", "2/3", 0.25], ["Np", "2d", "2/3", "1/3", 0.25], ["Br", "12i", 0.0314, 0.3882, 0.6393]]}}, "values": {"formation_energy_eV_per_atom": -2.146, "energy_above_hull_meV_per_atom": 57, "band_gap_eV": 2.87, "gap_is_direct": true, "least_direct_gap_eV": 2.87, "density_g_per_cm3": 3.85, "volume_Å3_per_atom": 47.23, "magnetic_order": "ferromagnetic", "kind_of_order_is_decided_in_this_method": false, "net_moment_μB_per_formula_unit": 4.0, "band_gap_with_spin_orbit_eV": 2.73, "dimensions_of_bonding": 3, "is_polar": false, "nearest_neighbours_Å": {"Np–Br": 2.92, "Ba–Br": 3.22, "Cs–Br": 3.65}, "neighbours": {"Cs": "6 Br at 3.65 Å [CsBr₆ octahedron]", "Ba": "6 Br at 3.22 Å [BaBr₆ octahedron, angles 75 to 96°]", "Np": "6 Br at 2.92 Å [NpBr₆ octahedron, angles 84 to 94°]", "Br": "1 Np at 2.92 Å, 1 Ba at 3.22 Å and 1 Cs at 3.65 Å"}, "lowest_mixture_of_other_formulas": [{"formula": "Cs2NpBr5", "space_group": "Pnma", "share_of_atoms": 0.444, "formation_energy_eV_per_atom": -2.06, "structure_is_by_analogy": true}, {"formula": "BaBr2", "space_group": "Pnma", "share_of_atoms": 0.333, "formation_energy_eV_per_atom": -2.547, "structure_is_from": "the Materials Project"}, {"formula": "NpBr3", "space_group": "P6_3/m", "share_of_atoms": 0.222, "formation_energy_eV_per_atom": -1.975, "structure_is_by_analogy": true}], "energy_above_that_mixture_meV_per_atom": 57}, "notes_on_the_results": {"notes": ["Through its 6 Br, Ba shares edges with 3 Np. Through its 6 Br, Np shares edges with 3 Ba. That count leaves out Cs.", "The magnetic order is undecided, since the lowest states are too close to rank with confidence. The spins lie 8.2 Å or more apart and hardly couple, so they would be paramagnetic at all but the lowest temperatures.", "Occupations of the f shells' natural orbitals, out of 1 for each spin, with U = 1 eV on Np: Np, majority 1.00 × 4, 0.04, 0.02 × 2 and minority 0.04, 0.03 × 2, 0.01 × 3, 0.00. These 5f orbitals are found without spin–orbit coupling, which would mix them, so the real states are combinations of them.", "The electrons with a U may settle in several states, and this is the lowest that a search found in this cell.", "The band gap is direct, at Γ. Both edges of the gap belong to the majority spin. The conduction bands are as low at M, to within 0.01 eV."]}, "run_times": {"relaxation_and_ground_state": ["The learned potential PET-OMat, first guess at the structure, which DFT may not use (18 atoms): 7 s on 4 vCPUs (Intel Xeon).", "r²SCAN+U single point, 8 runs (18 atoms, spin-polarised): from 30 s (12 k-points, light settings) to 3.3 min (12 k-points) on 4 vCPUs, summing to 9.9 min.", "r²SCAN+U single point, 4 runs (36 atoms, spin-polarised, light settings): from 35 s (9 k-points) to 1.9 min (16 k-points) on 16 vCPUs (Intel Xeon), summing to 4.0 min.", "r²SCAN+U search for the lowest filling of the orbitals, 2 runs (18 atoms, 4 k-points, spin-polarised, light settings): 32 to 36 s each on 4 vCPUs.", "r²SCAN+U relaxation, 3 runs (18 atoms, spin-polarised): from 1.8 min (75 k-points, 2 steps) to 2.5 min (12 k-points, 9 steps) on 16 vCPUs (Intel Xeon), summing to 6.5 min.", "r²SCAN+U single point with band energies, 3 runs (18 atoms, spin-polarised): from 34 s (12 k-points, bands at 12 k-points) to 88 s (75 k-points, bands at 31 k-points) on 16 vCPUs (Intel Xeon), summing to 3.3 min.", "r²SCAN+U+SOC single point with band energies, 2 runs (18 atoms, 12 k-points): 3.5 min (bands at 12 k-points) and 5.2 min (with a search for the band edges over many further k-points) on 16 vCPUs.", "Together these used 6.7 vCPU-hours."]}}